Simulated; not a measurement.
{"material": "amorphous SiO₂/largely crystalline HfO₂ with an oxide layer of 50% Al and 50% Be, at 3.6×10¹⁴ cations/cm²", "family": "thinner and thicker dipole layers between amorphous silica and largely crystalline hafnia", "design": {"dopant": "Be", "codopant": "Al", "share": 50, "cations": 4}, "added_cations_1e14_per_cm2": {"Al": 1.81, "Be": 1.81}, "method": "Learned potentials made this structure. NEP89 quenched the two films, and PET-MAD relaxed them, and then, with every mass set to 25 u, melted the middle of the stack at 5000 K, held it at 3200 K for 4.5 ps, cooled it to 1400 K in 9 ps and then to 100 K, and relaxed it. r²SCAN at 500 eV (PAW, Γ point, dipole correction) then relaxed it for up to 12 steps, towards 0.12 eV/Å. Atoms tagged 0 stayed where the potentials put them, and those tagged 2 moved as one body. The undoped stacks' and crystalline oxides' values were calculated beforehand in the DFT code, with the same PAW files. A threshold shift is the vacuum step of a blank, which is the same stack with a layer of HfO₂, less this stack's. The blank's layer has as many cations as this one. What HSE06 adds to the blank is taken from a blank with eight. No cell was tested for whether bonds still join the silica to the hafnia.", "check_against_measurements": "At this dose the method failed its check. With La, Al and Y, mean shifts from the blank were 0.165 V off, where predicting no shift gives 0.166, though the three came out in the measured order. From the stack with no layer, which wasn't the check's zero, they were 0.05 V off. The measured values were interpolated or scaled from other doses, and the other elements and quantities are unchecked at this one. Measured with Al alone, in other stacks: +40 mV for each 10¹⁴/cm² (Suarez-Segovia et al., IEEE Electron Device Letters), and +0.12 V for 0.56 nm of its oxide (Zheng et al., IEEE Transactions on Electron Devices, 2022). No measured shift was compared for Be.", "limits": "There is no silicon channel, gate metal or fixed charge, and the layer was put at the interface by hand. The potentials have no explicit long-range electrostatics. PET-MAD's energies favour large dipoles more than r²SCAN's do, so it probably exaggerates differences between layers. The slab's free faces can set its gap. The melt's height is fixed by an assumed volume for each oxide, which the added thickness mostly repeats.", "note": "This is one small glass. Its step scatters from glass to glass by 0.6 to 1.2 V, depending on the layer, so only the mean of many is a prediction. A state's shares are as the DFT code divides it among the atoms, and another division would give other shares.", "zero_of_the_shifts": "The blank only adds HfO₂ to HfO₂, which should shift nothing, yet its vacuum step lies 0.21 ± 0.05 V from that of the stack with no layer, for an unknown cause. So the zero of these shifts is unsure by about that much, and those from the blank were mostly more negative than the measured ones.", "threshold_shift_of_all_cells_V": {"mean": 0.135, "standard_error": 0.071, "cells": 126, "mean_from_the_stack_with_no_layer": 0.341}, "r2SCAN": {"vacuum_step_hafnia_less_silica_eV": -2.117, "slab_gap_eV": 4.126, "highest_filled_state_shares": {"O": 0.95, "Si": 0.03, "Hf": 0.0, "Be": 0.01, "Al": 0.0}, "lowest_empty_state_shares": {"O": 0.39, "Si": 0.0, "Hf": 0.61, "Be": 0.0, "Al": 0.0}, "threshold_shift_V": 0.894, "largest_force_left_eV_per_angstrom": 0.112, "dopants": {"Al": {"effective_coordination_number": 3.92, "oxygen_bond_angstrom": 1.769, "share_of_its_oxygens_on_Si": 0.88, "share_of_its_oxygens_on_Hf": 0.25}, "Be": {"effective_coordination_number": 3.19, "oxygen_bond_angstrom": 1.577, "share_of_its_oxygens_on_Si": 0.71, "share_of_its_oxygens_on_Hf": 0.71}}, "Si_O_Si_bridges": 41, "oxygens_on_one_Si": 14, "O_O_bonds": 0}, "structure_from_the_learned_potentials": {"cell_angstrom": [10.5, 10.5, 27.0], "elements": "O O Si O Si O Si O O O O Si O Si O O Si O O O O O O Si O O O O Si O O O Si Si Si O O Si O O Si O Si O O Si Si O O Si O Si Si O Si Si O O O O O O O O O O O Si O O Si Si Hf O O Hf O Hf Hf O O O O O O Hf O Hf O O O O O Hf Hf O Hf Hf O O Hf Hf O O Hf Hf Hf O O Hf O Hf O O O O O O Hf Hf O O O Hf O Hf O O O O O O O O O O O O Hf O O O Hf Hf Be O Al O Be Al O O O", "tags": "111000110001001010101111110011110111101001001100010100001011100110110101222222112212222211212222122111211211212111222212121211211121111121121121111111111", "positions_angstrom": [[5.417, 2.133, 8.764], [3.302, 6.203, 9.613], [0.611, 6.698, 12.966], [10.055, 2.446, 8.877], [4.059, 4.326, 5.927], [10.076, 6.903, 7.719], [2.402, 7.113, 10.574], [0.972, 10.394, 14.608], [9.13, 8.247, 5.84], [6.52, 6.773, 7.682], [8.006, 0.011, 5.772], [4.595, 9.134, 10.448], [5.602, 4.932, 5.861], [1.937, 6.441, 5.619], [1.151, 7.577, 9.662], [5.473, 0.71, 6.509], [7.145, 5.646, 13.333], [7.048, 4.171, 7.914], [7.232, 6.814, 12.213], [9.766, 10.467, 7.625], [9.192, 0.737, 10.257], [5.57, 8.03, 9.81], [4.351, 10.162, 9.248], [4.13, 1.249, 9.134], [2.074, 3.341, 12.354], [9.787, 7.23, 12.112], [3.003, 5.303, 5.081], [2.064, 6.485, 7.244], [7.709, 0.038, 13.05], [9.725, 3.112, 11.634], [2.463, 3.794, 9.722], [2.306, 3.985, 16.737], [3.913, 1.186, 6.353], [8.339, 7.8, 11.509], [6.313, 3.442, 9.19], [5.181, 10.043, 11.656], [1.77, 6.389, 11.862], [9.46, 9.825, 6.135], [5.099, 4.472, 9.606], [7.665, 1.368, 7.967], [1.809, 9.397, 5.876], [8.062, 7.802, 9.866], [6.841, 5.403, 6.858], [6.835, 9.361, 7.885], [8.159, 9.351, 12.048], [2.388, 2.691, 10.92], [6.793, 7.977, 8.741], [0.389, 10.054, 5.351], [3.007, 0.001, 5.644], [4.883, 10.406, 13.198], [3.948, 2.685, 5.635], [3.609, 4.73, 9.03], [1.074, 7.456, 8.079], [0.328, 6.162, 5.314], [9.141, 1.09, 8.641], [9.542, 6.713, 6.192], [2.87, 6.385, 16.07], [3.537, 4.511, 7.408], [3.674, 1.757, 10.622], [4.687, 1.504, 13.626], [7.327, 3.121, 10.354], [3.166, 1.264, 7.799], [1.465, 8.93, 7.439], [10.472, 2.308, 14.104], [3.271, 8.4, 11.011], [2.218, 7.992, 5.114], [7.476, 1.616, 12.698], [10.171, 2.057, 10.464], [8.254, 5.712, 6.079], [1.179, 1.615, 10.732], [6.946, 0.243, 7.015], [10.263, 0.878, 14.75], [9.816, 8.795, 21.482], [2.812, 2.298, 19.913], [8.061, 4.702, 21.908], [8.065, 0.887, 20.393], [9.81, 2.3, 19.91], [4.563, 0.887, 20.396], [4.415, 5.077, 16.284], [8.01, 1.117, 18.159], [2.812, 7.545, 19.896], [1.064, 9.939, 21.914], [8.048, 6.461, 18.211], [8.067, 9.944, 21.914], [9.814, 5.018, 20.094], [6.314, 8.796, 21.486], [6.312, 10.272, 20.104], [1.066, 6.133, 20.376], [5.659, 5.207, 13.891], [6.992, 3.488, 15.754], [4.56, 9.943, 21.919], [1.07, 8.847, 17.901], [9.819, 7.546, 19.894], [2.814, 3.551, 21.494], [6.313, 3.554, 21.49], [8.062, 2.258, 21.866], [2.899, 2.395, 17.744], [9.812, 3.552, 21.492], [9.815, 10.272, 20.098], [6.214, 6.042, 16.458], [4.553, 10.222, 16.716], [8.192, 5.213, 16.469], [4.565, 2.256, 21.87], [4.705, 3.656, 17.715], [6.203, 7.57, 17.789], [1.064, 0.886, 20.392], [9.703, 2.449, 17.794], [1.131, 6.249, 18.13], [1.064, 7.497, 21.852], [9.96, 7.789, 17.868], [1.064, 4.696, 21.91], [1.013, 5.423, 16.133], [3.004, 9.019, 16.143], [4.502, 8.872, 18.191], [6.314, 5.019, 20.088], [8.067, 7.503, 21.848], [6.309, 2.298, 19.909], [2.816, 5.016, 20.096], [2.769, 7.746, 17.752], [8.065, 6.136, 20.374], [8.414, 8.991, 17.554], [4.565, 4.7, 21.91], [4.289, 3.493, 14.972], [2.814, 8.794, 21.484], [9.856, 6.602, 16.264], [7.824, 10.412, 16.369], [1.06, 2.253, 21.867], [4.474, 6.362, 18.198], [8.008, 3.704, 18.041], [8.134, 5.877, 14.566], [6.316, 7.549, 19.896], [6.218, 9.039, 16.347], [1.064, 1.675, 18.215], [3.27, 1.3, 16.049], [9.668, 1.067, 16.281], [10.047, 4.026, 16.564], [4.567, 7.502, 21.848], [6.177, 1.094, 16.266], [6.384, 2.546, 17.737], [2.814, 10.27, 20.1], [1.203, 7.712, 14.068], [4.558, 1.106, 18.284], [4.564, 6.135, 20.375], [6.107, 3.156, 14.015], [7.965, 2.998, 11.733], [3.642, 9.617, 13.771], [2.152, 9.124, 14.574], [7.485, 4.114, 12.776], [3.784, 2.058, 14.82], [0.439, 3.543, 12.982], [0.452, 5.208, 13.769], [8.802, 0.037, 14.338], [6.362, 10.058, 13.858]]}, "structure_after_r2SCAN": {"cell_angstrom": [10.5, 10.5, 27.0], "elements": "O O Si O Si O Si O O O O Si O Si O O Si O O O O O O Si O O O O Si O O O Si Si Si O O Si O O Si O Si O O Si Si O O Si O Si Si O Si Si O O O O O O O O O O O Si O O Si Si Hf O O Hf O Hf Hf O O O O O O Hf O Hf O O O O O Hf Hf O Hf Hf O O Hf Hf O O Hf Hf Hf O O Hf O Hf O O O O O O Hf Hf O O O Hf O Hf O O O O O O O O O O O O Hf O O O Hf Hf Be O Al O Be Al O O O", "tags": "111000110001001010101111110011110111101001001100010100001011100110110101222222112212222211212222122111211211212111222212121211211121111121121121111111111", "positions_angstrom": [[5.425, 2.103, 8.764], [3.315, 6.191, 9.586], [0.552, 6.663, 12.842], [10.055, 2.446, 8.877], [4.059, 4.326, 5.927], [10.076, 6.903, 7.719], [2.396, 7.06, 10.557], [0.896, 10.463, 14.41], [9.13, 8.247, 5.84], [6.52, 6.773, 7.682], [8.006, 0.011, 5.772], [4.569, 9.085, 10.467], [5.602, 4.932, 5.861], [1.937, 6.441, 5.619], [1.162, 7.583, 9.66], [5.473, 0.71, 6.509], [7.036, 5.536, 13.087], [7.048, 4.171, 7.914], [7.214, 6.684, 11.968], [9.766, 10.467, 7.625], [9.227, 0.7, 10.247], [5.596, 8.032, 9.837], [4.317, 10.146, 9.3], [4.13, 1.236, 9.136], [2.04, 3.297, 12.354], [9.746, 7.175, 11.978], [3.003, 5.303, 5.081], [2.064, 6.485, 7.244], [7.677, -0.005, 12.841], [9.742, 3.057, 11.582], [2.46, 3.782, 9.724], [2.013, 3.816, 16.59], [3.913, 1.186, 6.353], [8.315, 7.718, 11.367], [6.31, 3.43, 9.172], [5.134, 9.936, 11.728], [1.732, 6.272, 11.789], [9.46, 9.825, 6.135], [5.089, 4.436, 9.61], [7.665, 1.368, 7.967], [1.809, 9.397, 5.876], [8.109, 7.763, 9.738], [6.841, 5.403, 6.858], [6.835, 9.361, 7.885], [8.022, 9.25, 11.888], [2.403, 2.676, 10.916], [6.793, 7.977, 8.741], [0.389, 10.054, 5.351], [3.007, 0.001, 5.644], [4.879, 10.353, 13.25], [3.948, 2.685, 5.635], [3.611, 4.71, 9.024], [1.074, 7.456, 8.079], [0.328, 6.162, 5.314], [9.141, 1.09, 8.641], [9.542, 6.713, 6.192], [2.481, 6.272, 15.956], [3.537, 4.511, 7.408], [3.709, 1.767, 10.633], [4.601, 1.449, 13.517], [7.344, 3.132, 10.315], [3.166, 1.264, 7.799], [1.465, 8.93, 7.439], [10.366, 2.349, 14.081], [3.264, 8.333, 11.05], [2.218, 7.992, 5.114], [7.379, 1.544, 12.489], [10.22, 2.011, 10.437], [8.254, 5.712, 6.079], [1.226, 1.566, 10.691], [6.946, 0.243, 7.015], [10.131, 0.872, 14.61], [9.442, 8.595, 21.31], [2.438, 2.098, 19.741], [7.687, 4.502, 21.737], [7.69, 0.687, 20.222], [9.436, 2.1, 19.738], [4.189, 0.687, 20.225], [3.954, 4.886, 16.291], [7.669, 0.956, 17.961], [2.438, 7.345, 19.725], [0.69, 9.739, 21.742], [7.676, 6.359, 18.009], [7.693, 9.744, 21.742], [9.44, 4.818, 19.922], [5.94, 8.596, 21.314], [5.938, 10.072, 19.932], [0.691, 5.933, 20.205], [5.508, 5.02, 13.306], [6.818, 3.327, 15.548], [4.186, 9.743, 21.747], [0.708, 8.688, 17.867], [9.445, 7.346, 19.722], [2.44, 3.351, 21.323], [5.939, 3.354, 21.318], [7.688, 2.058, 21.694], [2.558, 2.175, 17.574], [9.438, 3.352, 21.32], [9.441, 10.072, 19.926], [5.791, 5.808, 16.296], [4.232, 10.043, 16.51], [7.85, 5.077, 16.29], [4.191, 2.056, 21.698], [4.346, 3.426, 17.642], [5.795, 7.358, 17.597], [0.69, 0.686, 20.22], [9.333, 2.281, 17.637], [0.764, 6.067, 18.001], [0.69, 7.297, 21.68], [9.593, 7.647, 17.701], [0.69, 4.496, 21.738], [0.662, 5.258, 16.035], [2.561, 8.958, 16.097], [4.163, 8.657, 17.993], [5.94, 4.819, 19.917], [7.692, 7.303, 21.676], [5.935, 2.098, 19.738], [2.442, 4.816, 19.924], [2.379, 7.615, 17.621], [7.69, 5.936, 20.203], [8.247, 8.939, 17.165], [4.191, 4.5, 21.738], [4.166, 3.467, 14.837], [2.439, 8.594, 21.312], [9.554, 6.462, 16.094], [7.507, 10.278, 16.002], [0.685, 2.053, 21.695], [4.084, 6.158, 18.072], [7.634, 3.567, 17.912], [7.738, 5.919, 14.476], [5.942, 7.349, 19.724], [5.916, 8.865, 16.208], [0.701, 1.506, 18.039], [3.05, 1.236, 15.842], [9.373, 0.973, 16.078], [9.695, 3.894, 16.461], [4.193, 7.302, 21.676], [5.85, 0.942, 16.107], [6.069, 2.368, 17.58], [2.44, 10.07, 19.929], [1.116, 7.769, 13.843], [4.169, 0.864, 18.119], [4.19, 5.935, 20.203], [5.973, 3.117, 13.781], [7.984, 2.948, 11.675], [3.729, 9.572, 14.033], [1.998, 9.139, 14.451], [7.638, 4.017, 12.785], [3.663, 2.032, 14.686], [0.39, 3.528, 12.932], [0.329, 5.205, 13.686], [8.797, -0.019, 14.056], [6.414, 10.062, 13.855]]}, "run_times": ["melt and quench of 2 cells with the learned potential PET-MAD, 64 runs (153 atoms): 2,022 to 5,559 s each on 4 vCPUs (AMD EPYC, Intel Xeon).", "r²SCAN relaxation, 128 runs (153 atoms): 87 to 717 s each on 16 vCPUs (AMD EPYC, Intel Xeon).", "HSE06 single point, 4 runs (153 atoms): 352 to 826 s each on 16 vCPUs (AMD EPYC, Intel Xeon)."]}